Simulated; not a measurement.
{"formula": "Eu2OsH6", "space_group": "Fm-3m", "property": "orbital make-up of the electronic states", "method": {"name": "r²SCAN, with Löwdin's projections of the states", "program": "our DFT code", "known_error": "In our tests on 61 crystals, our DFT code and VASP agreed within 0.05 eV on a centre and 1 point on a share nine times in ten, but another choice of orbitals often changes a share by 10 to 60% of itself, and typically moves a centre by 0.1 eV, or by 0.3 for an early metal's d and 0.7 for a metal's p."}, "notes": ["Our DFT code projects the states on free atoms' orbitals, made orthogonal by Löwdin's method, and our own script averages over energy, so counts and shares are approximate.", "A shell's centre is the mean energy of the middle 80% of its filled states, over all its element's atoms, and its marks are the means around their 10% and 90% points. Its count includes its share of the bonds, so a formally empty shell has one too.", "Energies are from the valence-band top, and states are counted down to −12 eV, or −17 for Eu 5d. A shell may have gaps between its marks, so its centre is a mean and needn't be a level. Weight in a distant band can pull a mark far out, and the centre too.", "The shares of the highest filled and the lowest empty state are means over any states that are degenerate with them. Those within 0.3 eV can differ, since a flatter band nearby can outweigh that state.", "The rest of the states lies in shells that aren't named, such as most elements' outer s, or in no orbital, as between the atoms. Most metals' empty p shells aren't projected on, so their neighbours' counts and shares take in part of that weight.", "The d shell of Eu is wide enough to take in part of the neighbours' states, so its weight in the filled states can be too high.", "These states are calculated without spin–orbit coupling, which would split Eu 4f and Os 5d, and could mix or swap the make-up of the band edges.", "The remaining notes are on the crystal's structure and ground state.", "r²SCAN can make the volume of a compound of divalent Eu 5% too small.", "r²SCAN puts europium's filled 4f states too high, so the real gap may be much wider than r²SCAN's.", "The ground state's two gaps alone don't show whether spin–orbit coupling has inverted the bands.", "With spin–orbit coupling a gap in r²SCAN is usually too narrow, unless the bands are inverted, so it needn't be nearer the real one than the gap without.", "r²SCAN can choose the wrong magnetic order, or give one to a crystal that really has none."], "structure": {"cell": {"a": 7.501}, "sites": [["Eu", "8c", 0.25, 0.25, 0.25], ["Os", "4a", 0, 0, 0], ["H", "24e", 0.2302, 0, 0]], "relaxed_in": "r²SCAN", "starting_structure": "a calculated one, made by putting other elements into a structure from the Materials Project or the Crystallography Open Database and relaxing it with the learned potential PET-OMat"}, "values": {"filled_shells": {"Eu 5d": {"electrons_per_atom": 1.3, "centre_eV": -4.92, "lower_mark_eV": -7.6, "upper_mark_eV": -2.2}, "Eu 4f": {"electrons_per_atom": 6.9, "centre_eV": -0.15, "lower_mark_eV": -0.2, "upper_mark_eV": -0.1}, "Os 5d": {"electrons_per_atom": 7.2, "centre_eV": -3.54, "lower_mark_eV": -6.8, "upper_mark_eV": -2.5}, "H 1s": {"electrons_per_atom": 1.1, "centre_eV": -5.65, "lower_mark_eV": -8.0, "upper_mark_eV": -4.3}}, "shares_within_0.3_eV_of_the_valence_band_top_percent": {"Eu 4f": 98, "Eu 5d": 1, "Os 5d": 1}, "shares_within_0.3_eV_of_the_conduction_band_bottom_percent": {"Eu 5d": 51, "Os 5d": 30, "Eu 4f": 9, "H 1s": 5, "the rest": 4}, "shares_of_the_highest_filled_state_percent": {"Eu 4f": 96, "Os 5d": 3, "Eu 5d": 1}, "shares_of_the_lowest_empty_state_percent": {"Os 5d": 36, "Eu 5d": 33, "Eu 4f": 15, "H 1s": 10, "the rest": 5}, "other_spins_edge_below_the_valence_band_top_eV": 2.38, "other_spins_edge_above_the_conduction_band_bottom_eV": 0.13, "top_and_bottom_have_opposite_spins": false}, "ground_state": {"method": "r²SCAN", "program": "our DFT code", "energy_above_hull_meV_per_atom": 0, "magnetic_order": "ferromagnetic"}, "run_times": {"this_property": ["Our DFT code, r²SCAN single point with density of states (9 atoms, 7×7×7 k-mesh, 13×13×13 k-mesh for the density of states, spin-polarised): 19 s on 16 vCPUs (Intel Xeon)."]}}